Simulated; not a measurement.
{"material": "P4/mmm CuAu(110) on P6₃/mmc GaS(0001)", "family": "metals on semiconductors and insulators", "design": {"substrate": "GaS", "film": "CuAu", "fit": 1}, "method": "One abrupt interface between two stoichiometric slabs in vacuum, at 0 K, with the film strained to the substrate. Indices are on the axes of each space group's standard setting. Each crystal was relaxed beforehand in r²SCAN+rVV10 in VASP. The learned potential PET-MAD ranked its faces and endings, and with D3 chose the arrangement, and but for magnetic metals and some other magnets set the film's thinning and inner displacements and each slab's far face, which DFT holds as they are. r²SCAN+rVV10 in our DFT code (PAW, 480 eV, dipole correction) relaxed up to 6 Å on each side of the interface, and the same atoms of each slab alone, for up to three pairs of endings. The values are those of the pair with the highest work of separation less the cost of its two cuts, which is the potential's less what the bare slabs gain in DFT. Band edges are those of the unstrained bulk crystals in HSE06, plus any spin–orbit shift from r²SCAN in VASP, lined up by the atoms' potentials in each slab's middle, and followed to the interface along any field there.", "check_against_measurements": {"summary": "The barriers were compared with published measurements on 249 pairs, whatever face was measured and with a pair's two barriers related by its measured gap, and were 0.45 eV off for electrons and 0.53 for holes (root mean square), with the largest misses on wide gaps. Their differences between two substrates under one metal beat predicting none, though for electrons only narrowly without the gaps of over 5 eV, but those between two metals on one substrate didn't: they were 0.44 eV off against 0.38, though 70% of those measured at 0.2 eV or more had the right sign. The works were compared with those of 62 pairs, mostly from liquid drops on ceramics or glass and then raised by 28% (the median by which the solid metals' calculated surface energies exceed their liquids' measured surface tensions), and were 0.76 J/m² too high on average, most of all on nitrides, SiC and diamond, and their differences were worse than predicting none (1.04 against 0.54 J/m²). The dipole is unchecked. Where two metals' barriers were calculated to differ by 0.65 eV or more, the measured difference was typically a third of that, so a ranking of metals is the calculation's, and may not hold in real contacts. The 25 electron barriers that were calculated at 0.6 eV or less, with 1.5 eV or more for holes, were 0.5 eV too low on average. About a fifth of the library was added after this comparison: most of its magnets, ordered alloys and semimetals, every crystal of over 24 atoms, and those with Pr, Nd or a noble gas. Eleven electron barriers with those metals, seven of them Cr's, were then 0.77 eV off, or 0.43 without Cr on BN, which was 2.2 eV too low. Three more were stopped unfinished.", "properties": {"electron barrier": {"bar": "missed, with an error in a change of substrate of 0.63 eV, against a bar of 0.40 and 1.31 for predicting no change", "least_change_taken_as_resolved": "0.65 eV"}, "hole barrier": {"bar": "missed, with an error in a change of substrate of 0.80 eV, against a bar of 0.40 and 1.71 for predicting no change", "least_change_taken_as_resolved": "0.8 eV"}}, "failed": {"a barrier's change between two metals on one substrate": "an error of 0.44 eV, against a bar of 0.40 and 0.38 for predicting no change", "work of separation": "an error in a change of 1.04 J/m², against a bar of 0.45 and 0.54 for predicting no change"}}, "warnings": ["Nothing tests whether the two crystals would react, or whether this interface could be grown. Other faces, endings or oxygen contents can give very different values."], "caution": "Some of these results are doubtful; see the notes after them.", "substrate": {"formula": "GaS", "space_group": "P6_3/mmc", "face": "(0001)", "cells_in_the_ending": 1, "outer_planes_before_relaxing": "S, Ga at 1.1 Å", "hse06_gap_eV": 2.28, "r2scan_rvv10_gap_without_spin_orbit_coupling_eV": 1.82, "spin_orbit_coupling_included": true, "bare_ionisation_energy_eV": 6.06, "bare_electron_affinity_eV": 3.79}, "film": {"formula": "CuAu", "space_group": "P4/mmm", "face": "(110)", "cells_in_the_ending": 1, "outer_planes_before_relaxing": "CuAu, CuAu at 2.0 Å", "note": "The lattice lengths are the unstrained crystal's, and the bare levels the strained film's.", "bare_work_function_eV": 4.92}, "fit": "3 cells of CuAu(110) on 4 of GaS(0001), with [001] along [11-20], in 44.4 Å² and 84 atoms; the film is strained by +4.4% and +0.8% in the plane and −3.5% along its normal", "values": {"electron_barrier_eV": 0.5, "hole_barrier_eV": 1.78, "work_of_separation_J_per_m2": 0.55, "shortest_distance_across_A": 2.55, "interface_dipole_eV": 0.64}, "standard_errors": {}, "definitions": {"electron_barrier_eV": "The substrate's conduction edge less the Fermi level.", "hole_barrier_eV": "The Fermi level less the substrate's valence edge.", "work_of_separation_J_per_m2": "The energy to part the interface into two relaxed slabs, with the film still strained.", "shortest_distance_across_A": "The shortest distance between an atom of the substrate and one of the film.", "interface_dipole_eV": "How far joining raises the film's levels against the substrate's, from where a common vacuum level puts them."}, "search": ["the learned potential PET-MAD, with D3's dispersion, relaxed 32 placings, and has a work of separation of 0.69 J/m² for this one", "GaS ends, before relaxing and in one cell of its face, in S, Ga at 1.1 Å", "CuAu ends, before relaxing and in one cell of its face, in CuAu, CuAu at 2.0 Å", "CuAu's (110) is (100) on the fcc-like axes that are often used for it"], "other_endings": [], "bonding": "shortest distance across 2.55 Å (Au–S, the film's atom first); contacts within 1.17 times their covalent radii and 0.7 Å of both atoms' shortest: Au–S 2.3 per nm² at 2.55 Å, Cu–S 4.5 per nm² at 2.58–2.64 Å", "structure": {"cell_A": [[3.578, 0.0, 0.0], [0.0, 12.396, 0.0], [0.0, 0.0, 46.08]], "symbols": "S Ga Ga S S Ga Ga S S Ga Ga S S Ga Ga S S Ga Ga S S Ga Ga S S Ga Ga S S Ga Ga S S Ga Ga S S Ga Ga S S Ga Ga S S Ga Ga S Cu Au Cu Au Cu Au Cu Au Cu Au Cu Au Cu Au Cu Au Cu Au Cu Au Cu Au Cu Au Cu Au Cu Au Cu Au Cu Au Cu Au Cu Au", "substrate_atoms": 48, "positions_from_the_learned_potential_A": [[0.0, 2.07, 6.81], [1.79, 1.04, 7.89], [1.79, 1.03, 10.34], [0.0, 2.07, 11.41], [1.79, 1.03, 14.57], [0.0, 2.07, 15.64], [0.0, 2.07, 18.08], [1.79, 1.03, 19.15], [0.0, 2.07, 22.3], [1.79, 1.04, 23.35], [1.78, 1.06, 25.79], [3.57, 2.0, 26.98], [1.79, 5.17, 6.81], [3.58, 4.13, 7.89], [0.0, 4.13, 10.34], [1.79, 5.16, 11.41], [0.0, 4.13, 14.57], [1.79, 5.16, 15.64], [1.79, 5.16, 18.08], [0.0, 4.13, 19.15], [1.79, 5.16, 22.3], [0.0, 4.13, 23.37], [0.02, 4.09, 25.84], [1.82, 5.15, 26.95], [0.0, 8.27, 6.81], [1.79, 7.23, 7.89], [1.79, 7.23, 10.34], [0.0, 8.26, 11.41], [1.79, 7.23, 14.57], [0.0, 8.26, 15.64], [0.0, 8.26, 18.08], [1.79, 7.23, 19.15], [0.0, 8.26, 22.3], [1.79, 7.24, 23.38], [1.79, 7.24, 25.87], [3.56, 8.33, 26.98], [1.79, 11.37, 6.81], [3.58, 10.33, 7.89], [0.0, 10.33, 10.34], [1.79, 11.36, 11.41], [0.0, 10.33, 14.57], [1.79, 11.36, 15.64], [1.79, 11.36, 18.08], [0.0, 10.33, 19.15], [1.79, 11.36, 22.3], [3.58, 10.32, 23.33], [3.56, 10.31, 25.75], [1.77, 11.36, 26.81], [3.42, 7.17, 39.17], [1.63, 9.24, 39.27], [3.42, 9.24, 37.31], [1.63, 7.18, 37.26], [3.42, 7.18, 35.3], [1.63, 9.24, 35.3], [3.43, 9.26, 33.3], [1.63, 7.21, 33.34], [3.41, 7.2, 31.38], [1.65, 9.28, 31.3], [3.44, 9.14, 29.32], [1.62, 7.1, 29.48], [3.42, 3.04, 39.17], [1.63, 5.11, 39.27], [3.42, 5.11, 37.31], [1.63, 3.04, 37.26], [3.42, 3.04, 35.3], [1.63, 5.11, 35.3], [3.41, 5.1, 33.38], [1.63, 3.01, 33.34], [3.42, 3.0, 31.37], [1.61, 5.1, 31.46], [3.4, 5.11, 29.53], [1.64, 3.11, 29.46], [3.42, 11.31, 39.17], [1.63, 0.97, 39.27], [3.42, 0.98, 37.31], [1.63, 11.31, 37.26], [3.42, 11.31, 35.3], [1.63, 0.98, 35.3], [3.43, 0.97, 33.31], [1.64, 11.3, 33.32], [3.44, 11.29, 31.25], [1.64, 0.93, 31.32], [3.44, 1.09, 29.35], [1.67, 11.33, 29.3]], "relaxed_positions_A": [[0.0, 2.07, 6.81], [1.79, 1.04, 7.89], [1.79, 1.03, 10.34], [0.0, 2.07, 11.41], [1.79, 1.03, 14.57], [0.0, 2.07, 15.64], [0.0, 2.07, 18.08], [1.79, 1.03, 19.15], [0.0, 2.07, 22.3], [1.79, 1.04, 23.36], [1.77, 1.05, 25.79], [3.56, 2.02, 26.94], [1.79, 5.17, 6.81], [3.58, 4.13, 7.89], [0.0, 4.13, 10.34], [1.79, 5.16, 11.41], [0.0, 4.13, 14.57], [1.79, 5.16, 15.64], [1.79, 5.16, 18.08], [0.0, 4.13, 19.15], [1.79, 5.16, 22.3], [0.0, 4.12, 23.38], [0.0, 4.11, 25.82], [1.79, 5.17, 26.89], [0.0, 8.27, 6.81], [1.79, 7.23, 7.89], [1.79, 7.23, 10.34], [0.0, 8.26, 11.41], [1.79, 7.23, 14.57], [0.0, 8.26, 15.64], [0.0, 8.26, 18.08], [1.79, 7.23, 19.15], [0.0, 8.26, 22.3], [1.79, 7.24, 23.39], [1.78, 7.26, 25.84], [3.56, 8.32, 26.95], [1.79, 11.37, 6.81], [3.58, 10.33, 7.89], [0.0, 10.33, 10.34], [1.79, 11.36, 11.41], [0.0, 10.33, 14.57], [1.79, 11.36, 15.64], [1.79, 11.36, 18.08], [0.0, 10.33, 19.15], [1.79, 11.36, 22.3], [3.58, 10.33, 23.35], [3.56, 10.32, 25.76], [1.77, 11.36, 26.83], [3.43, 7.17, 39.23], [1.65, 9.24, 39.34], [3.44, 9.24, 37.38], [1.65, 7.17, 37.33], [3.44, 7.17, 35.37], [1.65, 9.24, 35.37], [3.44, 9.27, 33.36], [1.65, 7.22, 33.4], [3.43, 7.2, 31.45], [1.66, 9.28, 31.36], [3.45, 9.13, 29.4], [1.65, 7.11, 29.54], [3.43, 3.04, 39.23], [1.65, 5.1, 39.34], [3.44, 5.11, 37.38], [1.65, 3.04, 37.33], [3.44, 3.04, 35.37], [1.65, 5.11, 35.37], [3.43, 5.11, 33.44], [1.65, 3.0, 33.4], [3.44, 3.02, 31.44], [1.64, 5.1, 31.52], [3.43, 5.11, 29.62], [1.65, 3.1, 29.52], [3.43, 11.3, 39.23], [1.65, 0.97, 39.34], [3.44, 0.98, 37.38], [1.65, 11.31, 37.33], [3.44, 11.31, 35.37], [1.65, 0.98, 35.37], [3.44, 0.95, 33.36], [1.65, 11.31, 33.37], [3.45, 11.3, 31.33], [1.66, 0.94, 31.37], [3.45, 1.08, 29.41], [1.65, 11.32, 29.38]], "largest_force_eV_per_A": 0.034}, "notes_on_the_results": {"known_limit": "Against measurements of liquid metals on crystals with a gap, this method's works of separation did worse than predicting no change. They are those of ideal, clean faces, and can be many times the measured ones, above all on diamond, SiC and nitrides. ", "warnings": ["The calculated cell of CuAu differs in shape from its measured one by over 5%, so the fit and the strains may not be the real crystal's."]}, "run_times": ["structure search with the learned potential PET-MAD and D3 (84 atoms): 178 s on 16 vCPUs (AMD EPYC).", "r²SCAN+rVV10 potentials and edges of a bulk crystal in our DFT code (8 atoms): 5 s on 16 vCPUs (AMD EPYC).", "HSE06 band edges of a bulk crystal in our DFT code (8 atoms): 5 s on 16 vCPUs (AMD EPYC).", "r²SCAN+rVV10 relaxation of a slab in our DFT code, 3 runs (36 to 84 atoms): 46 to 385 s each on 16 vCPUs (Intel Xeon).", "r²SCAN+rVV10 single point of a slab in our DFT code, 3 runs (36 to 84 atoms): 64 to 566 s each on 16 vCPUs (AMD EPYC, Intel Xeon)."]}